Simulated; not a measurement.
{"formula": "Cu2AuF6", "space_group": "C2/c", "property": "effective masses", "method": {"name": "r²SCAN without spin–orbit coupling or phonons, as the bare bands' conductivity masses, averaged over each edge's carriers at 300 K", "program": "The DFT code and BoltzTraP2 26.3.1"}, "notes": ["A carrier's mass is the harmonic mean over directions.", "The distance to the next band is the least at one k-point, among the states within 0.1 eV of the edge.", "Spin–orbit coupling on its heavy atoms can change the masses markedly.", "The moments are held in their order, which a real crystal may have lost at 300 K. Another order, even of nearly the same energy, can halve or double a heavy mass.", "Values are capped at 50 mₑ. A heavier mass is only rough, and the interpolation's noise can make it far too light.", "Coordinates of k are in the reciprocal axes of the conventional cell.", "The remaining notes are on the crystal's structure and ground state.", "With spin–orbit coupling a gap in r²SCAN is usually too narrow, so it needn't be nearer the real one than the gap without.", "r²SCAN can choose the wrong magnetic order, or give one to a crystal that really has none."], "caution": "Some of these results are doubtful; see the notes after them.", "structure": {"cell": {"a": 8.892, "b": 10.244, "c": 5.785, "beta": 104.96}, "sites": [["Cu", "8f", 0.1343, 0.0856, 0.1146], ["Au", "4e", 0, 0.3998, 0.25], ["F", "8f", 0.0876, 0.0926, 0.5213], ["F", "8f", 0.1558, 0.2638, 0.174], ["F", "8f", 0.159, 0.4518, 0.7271]], "relaxed_in": "r²SCAN", "starting_structure": "a calculated one from the Alexandria database"}, "values": {"electron_mass_mₑ": 4.2, "electron_masses_by_direction_mₑ": {"along b": 2.6, "at 7° from a": 3.4, "at 7° from the normal to the ab plane": 40}, "electron_density_of_states_mass_mₑ": 8.3, "effective_density_of_conduction_states_at_300_K_per_cm3": 6e+20, "conduction_bottom_at": "zone-boundary point k = (0, 1, 0)", "distance_to_the_next_conduction_band_of_its_spin_eV": 0.06, "hole_mass_mₑ": 43, "hole_masses_by_direction_mₑ": {"at 17° from c": 21, "at 17° from the normal to the bc plane": "over 50", "along b": "over 50"}, "hole_density_of_states_mass_mₑ": 19, "effective_density_of_valence_states_at_300_K_per_cm3": 2e+21, "valence_top_at": "zone-boundary point k = (0, 0, 0.5)", "distance_to_the_next_valence_band_of_its_spin_eV": 0.67}, "ground_state": {"method": "r²SCAN", "program": "dft", "energy_above_hull_meV_per_atom": 116, "magnetic_order": "antiferromagnetic"}, "notes_on_the_results": {"notes": ["Holes, whose edge lies at the zone-boundary point k = (0, 0, 0.5): 21.1 mₑ at 17° from c, 56 at 17° from the normal to the bc plane and 190 along b, with a harmonic mean of 42.5. Their density-of-states mass, with all bands and valleys, is 18.8 mₑ. At the edge's own wavevector, the next band of its spin lies 0.75 eV lower. Among the states within 0.1 eV of the edge, that vertical distance falls to about 0.67 eV.", "HSE06 puts the conduction bottom at Γ, so the electrons' masses may differ from these.", "HSE06 puts the valence top at zone-boundary point k = (1, 0, −0.5), so the holes' masses may differ from these.", "The gap of these bands, 1.25 eV, is well under HSE06's, 2.83, but HSE06 can overstate the gaps of such compounds, so either may be the nearer.", "The remaining notes are on the crystal's structure and ground state.", "Without a U, the gap in r²SCAN of a compound with moments on an open d shell can be several times too narrow."], "on_the_method": {"known_error": "We have no test on magnets or on bands as narrow as its electrons' and holes', whose masses depend strongly on the functional, and whose real carriers often hop as small polarons."}}, "run_times": {"this_property": ["r²SCAN single point with band energies, 6 runs (18 atoms, 196 k-points, spin-polarised): from 37 s (bands at 64 k-points) to 4.1 min (bands at 267 k-points) on 16 vCPUs, summing to 12 min.", "BoltzTraP2, band interpolation and Boltzmann transport (18 atoms, 8 bands, 590 irreducible k-points): 9 s on 4 vCPUs (Intel Xeon).", "Together these used 3.1 vCPU-hours."]}}